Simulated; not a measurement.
{"formula": "La2Ru5Si4", "space_group": "Fmmm", "property": "Mössbauer parameters", "of": {"nucleus": "99Ru"}, "method": {"name": "r²SCAN", "program": "dft", "known_error": "In our tests its isomer shifts missed 11 measured ones by 0.06 mm/s on average, of a range of 1.9."}, "notes": ["The parameters are for atoms at rest. Velocities are for the γ ray of 89.4 keV. The coupling is eQVzz, for the excited level's tabulated quadrupole moment Q of +231 mb (Stone, IAEA, INDC(NDS)-0833, 2021). A site's number counts its element's sites in the structure's order.", "The isomer shift is against Ru metal, from the density at the nucleus by a straight line that is fitted to the measured shifts of 11 sites. Four of those are complex ions, which we calculated in salts of our own choice. We haven't compared this nucleus's calculated couplings with measured ones.", "Where the asymmetry is near 1, the signs and Vzz's axis say little."], "values": {"sites": {"Ru1": {"isomer_shift_mm_per_s": -0.25, "quadrupole_coupling_mm_per_s": -0.07, "Vzz_1e21_V_per_m2": -0.92, "asymmetry": 0.87, "Vzz_axis": "along c"}, "Ru2": {"isomer_shift_mm_per_s": -0.47, "quadrupole_coupling_mm_per_s": 0.32, "Vzz_1e21_V_per_m2": 4.19, "asymmetry": 0.49, "Vzz_axis": "along c"}, "Ru3": {"isomer_shift_mm_per_s": -0.22, "quadrupole_coupling_mm_per_s": -0.45, "Vzz_1e21_V_per_m2": -5.84, "asymmetry": 0.48, "Vzz_axis": "along a"}}, "mean_isomer_shift_mm_per_s": -0.33}, "structure": {"cell": {"a": 5.921, "b": 10.304, "c": 12.679}, "sites": [["La", "8i", 0, 0, 0.3693], ["Ru", "4a", 0, 0, 0], ["Ru", "8e", 0.25, 0.25, 0], ["Ru", "8f", 0.25, 0.25, 0.25], ["Si", "16m", 0, 0.1566, 0.1307]], "relaxed_in": "r²SCAN", "starting_structure": "a calculated one from the Alexandria database"}, "ground_state": {"method": "r²SCAN", "program": "dft", "energy_above_hull_meV_per_atom": 36, "magnetic_order": "none"}, "notes_on_the_results": {"notes": ["At Ru1, a coarser mesh of k-points changes the quadrupole coupling by 0.01 mm/s.", "By Löwdin's projections, Ru1's d orbitals hold 7.59 electrons, and dxy + dx²−y² − (dxz + dyz)/2 − dz² is −0.01, with z along the axis of Vzz; Ru2's d orbitals hold 7.52 electrons, and dxy + dx²−y² − (dxz + dyz)/2 − dz² is +0.10, with z along the axis of Vzz; Ru3's d orbitals hold 7.59 electrons, and dxy + dx²−y² − (dxz + dyz)/2 − dz² is +0.14, with z along the axis of Vzz. These counts move charge from anions to cations, so they compare only between sites with like neighbours, and to about 0.03 electron. A positive imbalance makes Vzz more positive, but uneven p orbitals, which aren't counted, often outweigh it."]}, "run_times": {"this_property": ["r²SCAN single point with electric field gradients (11 atoms, 1,215 k-points): 15 s on 16 vCPUs (AMD EPYC).", "r²SCAN single point with electric field gradients (11 atoms, 480 k-points): 24 s on 4 vCPUs (AMD EPYC).", "r²SCAN single point (11 atoms, 480 k-points): 32 s on 4 vCPUs (AMD EPYC).", "Together these used 7.7 vCPU-minutes."]}}